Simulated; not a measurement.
{"formula": "Nd2NiMnO6", "space_group": "P2_1/c", "property": "infrared spectrum", "method": {"name": "r²SCAN+U (U = 2.4 eV on Ni and 1.7 eV on Mn), from the harmonic vibrations at Γ and the Born charges, with those charges from Berry phases, and with the electronic permittivity in HSE06", "program": "our DFT code", "known_error": "In our tests of r²SCAN on 200 measured infrared and Raman lines of 41 crystals, half of the frequencies were within 1.6% and nine in ten within 7%, soft ones worst, but no intensity was compared with a measurement; none of those tests used our PAW files with 4f in the core or was on a magnet."}, "notes": ["By symmetry, the optical modes are 12Ag + 12Bg, seen in Raman spectra alone; and 17Au + 16Bu, seen in infrared spectra alone.", "Only a few kinds of bond are examined in naming a mode's motion, so it may also stretch others.", "The lines are at their harmonic, transverse frequencies. Stability away from Γ wasn't calculated. Intensities are areas, averaged over directions and for a mole of the formula as it's written. A relative one has the largest as 100, and is null where symmetry forbids the line. Brackets give the direction of the field that is absorbed. Only the main shares of the kinetic energy are given.", "The remaining notes are on the crystal's structure and ground state.", "Nd is calculated as trivalent, with its 4f electrons held in the core, so their moment and levels are left out. Its PAW file is pslibrary's, regenerated with an added f projector that was set by agreement with VASP.", "In our tests on oxides, the gap in r²SCAN with a U missed measured ones by 0.5 eV on average, and was about as often too wide as too narrow.", "r²SCAN+U can choose the wrong magnetic order, or give one to a crystal that really has none."], "caution": "Some of these results are doubtful; see the notes after them.", "structure": {"cell": {"a": 5.414, "b": 5.501, "c": 9.401, "beta": 125.2}, "sites": [["Nd", "4e", 0.2392, 0.0467, 0.7495], ["Ni", "2a", 0, 0, 0], ["Mn", "2d", 0.5, 0, 0.5], ["O", "4e", 0.1792, 0.2037, 0.4586], ["O", "4e", 0.2549, 0.7202, 0.457], ["O", "4e", 0.3373, 0.0168, 0.2586]], "relaxed_in": "r²SCAN+U (U = 2.4 eV on Ni and 1.7 eV on Mn)", "starting_structure": "a calculated one from the Materials Project"}, "values": {"infrared_active_lines": 33, "strongest_line_cm-1": 443, "its_intensity_km_per_mol": 1252, "total_intensity_km_per_mol": 8966, "highest_polar_longitudinal_frequency_cm-1": 682, "lines": [{"frequency_cm-1": 92, "symmetry": "Au (∥ b)", "relative_intensity": 0, "raman_active": false, "kinetic_energy": "Nd 90%"}, {"frequency_cm-1": 96, "symmetry": "Ag", "relative_intensity": null, "raman_active": true, "kinetic_energy": "Nd 92%"}, {"frequency_cm-1": 106, "symmetry": "Bg", "relative_intensity": null, "raman_active": true, "kinetic_energy": "Nd 96%"}, {"frequency_cm-1": 129, "symmetry": "Au (∥ b)", "relative_intensity": 2, "raman_active": false, "kinetic_energy": "Nd 84%"}, {"frequency_cm-1": 132, "symmetry": "Bu (⊥ b)", "relative_intensity": 0, "raman_active": false, "kinetic_energy": "Nd 86%"}, {"frequency_cm-1": 146, "symmetry": "Ag", "relative_intensity": null, "raman_active": true, "kinetic_energy": "Nd 93%"}, {"frequency_cm-1": 147, "symmetry": "Ag", "relative_intensity": null, "raman_active": true, "kinetic_energy": "Nd 95%"}, {"frequency_cm-1": 156, "symmetry": "Bg", "relative_intensity": null, "raman_active": true, "kinetic_energy": "Nd 99%"}, {"frequency_cm-1": 172, "symmetry": "Bg", "relative_intensity": null, "raman_active": true, "kinetic_energy": "Nd 90%"}, {"frequency_cm-1": 178, "symmetry": "Bu (⊥ b)", "relative_intensity": 24, "raman_active": false, "kinetic_energy": "Nd 35%, Ni 31%, O 18%"}, {"frequency_cm-1": 179, "symmetry": "Bu (⊥ b)", "relative_intensity": 27, "raman_active": false, "kinetic_energy": "Nd 36%, Ni 30%, O 20%"}, {"frequency_cm-1": 182, "symmetry": "Au (∥ b)", "relative_intensity": 1, "raman_active": false, "kinetic_energy": "Ni 48%, O 25%, Mn 18%"}, {"frequency_cm-1": 186, "symmetry": "Au (∥ b)", "relative_intensity": 23, "raman_active": false, "kinetic_energy": "Nd 38%, Ni 28%, O 18%"}, {"frequency_cm-1": 188, "symmetry": "Bu (⊥ b)", "relative_intensity": 11, "raman_active": false, "kinetic_energy": "Ni 37%, O 34%, Mn 20%"}, {"frequency_cm-1": 204, "symmetry": "Bg", "relative_intensity": null, "raman_active": true, "kinetic_energy": "O 99%"}, {"frequency_cm-1": 220, "symmetry": "Au (∥ b)", "relative_intensity": 2, "raman_active": false, "kinetic_energy": "Ni 74%"}, {"frequency_cm-1": 230, "symmetry": "Ag", "relative_intensity": null, "raman_active": true, "kinetic_energy": "O 85%, Nd 15%"}, {"frequency_cm-1": 235, "symmetry": "Bg", "relative_intensity": null, "raman_active": true, "kinetic_energy": "O 99%"}, {"frequency_cm-1": 268, "symmetry": "Au (∥ b)", "relative_intensity": 6, "raman_active": false, "kinetic_energy": "O 44%, Mn 42%"}, {"frequency_cm-1": 276, "symmetry": "Ag", "relative_intensity": null, "raman_active": true, "kinetic_energy": "O 99%"}, {"frequency_cm-1": 277, "symmetry": "Bu (⊥ b)", "relative_intensity": 0, "raman_active": false, "kinetic_energy": "O 38%, Ni 33%, Mn 18%"}, {"frequency_cm-1": 281, "symmetry": "Bu (⊥ b)", "relative_intensity": 48, "raman_active": false, "kinetic_energy": "Ni 56%, O 35%"}, {"frequency_cm-1": 282, "symmetry": "Au (∥ b)", "relative_intensity": 0, "raman_active": false, "kinetic_energy": "O 46%, Ni 38%"}, {"frequency_cm-1": 287, "symmetry": "Au (∥ b)", "relative_intensity": 48, "raman_active": false, "kinetic_energy": "Ni 57%, O 31%"}, {"frequency_cm-1": 290, "symmetry": "Bu (⊥ b)", "relative_intensity": 42, "raman_active": false, "kinetic_energy": "Ni 60%, O 27%"}, {"frequency_cm-1": 320, "symmetry": "Au (∥ b)", "relative_intensity": 1, "raman_active": false, "kinetic_energy": "O 82%, Mn 16%"}, {"frequency_cm-1": 322, "symmetry": "Ag", "relative_intensity": null, "raman_active": true, "kinetic_energy": "O 97%"}, {"frequency_cm-1": 336, "symmetry": "Bg", "relative_intensity": null, "raman_active": true, "kinetic_energy": "O 92%"}, {"frequency_cm-1": 338, "symmetry": "Au (∥ b)", "relative_intensity": 0, "raman_active": false, "kinetic_energy": "O 73%, Mn 16%"}, {"frequency_cm-1": 349, "symmetry": "Bu (⊥ b)", "relative_intensity": 0, "raman_active": false, "kinetic_energy": "O 82%"}, {"frequency_cm-1": 359, "symmetry": "Bu (⊥ b)", "relative_intensity": 2, "raman_active": false, "kinetic_energy": "O 78%"}, {"frequency_cm-1": 367, "symmetry": "Ag", "relative_intensity": null, "raman_active": true, "kinetic_energy": "O 99%"}, {"frequency_cm-1": 395, "symmetry": "Au (∥ b)", "relative_intensity": 3, "raman_active": false, "kinetic_energy": "O 81%"}, {"frequency_cm-1": 401, "symmetry": "Bu (⊥ b)", "relative_intensity": 13, "raman_active": false, "kinetic_energy": "O 54%, Mn 40%"}, {"frequency_cm-1": 404, "symmetry": "Bg", "relative_intensity": null, "raman_active": true, "kinetic_energy": "O 97%"}, {"frequency_cm-1": 414, "symmetry": "Au (∥ b)", "relative_intensity": 56, "raman_active": false, "kinetic_energy": "O 50%, Mn 49%"}, {"frequency_cm-1": 429, "symmetry": "Bu (⊥ b)", "relative_intensity": 74, "raman_active": false, "kinetic_energy": "O 61%, Mn 38%"}, {"frequency_cm-1": 443, "symmetry": "Bu (⊥ b)", "relative_intensity": 100, "raman_active": false, "kinetic_energy": "O 61%, Mn 37%"}, {"frequency_cm-1": 451, "symmetry": "Bg", "relative_intensity": null, "raman_active": true, "kinetic_energy": "O 99%"}, {"frequency_cm-1": 455, "symmetry": "Ag", "relative_intensity": null, "raman_active": true, "kinetic_energy": "O 100%"}, {"frequency_cm-1": 461, "symmetry": "Au (∥ b)", "relative_intensity": 12, "raman_active": false, "kinetic_energy": "O 71%, Mn 26%"}, {"frequency_cm-1": 463, "symmetry": "Ag", "relative_intensity": null, "raman_active": true, "kinetic_energy": "O 100%"}, {"frequency_cm-1": 463, "symmetry": "Bu (⊥ b)", "relative_intensity": 3, "raman_active": false, "kinetic_energy": "O 86%"}, {"frequency_cm-1": 500, "symmetry": "Au (∥ b)", "relative_intensity": 7, "raman_active": false, "kinetic_energy": "O 90%", "motion": "stretches Ni–O"}, {"frequency_cm-1": 503, "symmetry": "Bg", "relative_intensity": null, "raman_active": true, "kinetic_energy": "O 100%", "motion": "stretches Ni–O"}, {"frequency_cm-1": 511, "symmetry": "Ag", "relative_intensity": null, "raman_active": true, "kinetic_energy": "O 100%", "motion": "stretches Mn–O and Ni–O"}, {"frequency_cm-1": 517, "symmetry": "Ag", "relative_intensity": null, "raman_active": true, "kinetic_energy": "O 100%", "motion": "stretches Mn–O and Ni–O"}, {"frequency_cm-1": 520, "symmetry": "Bg", "relative_intensity": null, "raman_active": true, "kinetic_energy": "O 100%"}, {"frequency_cm-1": 539, "symmetry": "Bu (⊥ b)", "relative_intensity": 0, "raman_active": false, "kinetic_energy": "O 85%", "motion": "stretches Mn–O and Ni–O"}, {"frequency_cm-1": 547, "symmetry": "Au (∥ b)", "relative_intensity": 74, "raman_active": false, "kinetic_energy": "O 88%", "motion": "stretches Mn–O and Ni–O"}, {"frequency_cm-1": 557, "symmetry": "Au (∥ b)", "relative_intensity": 5, "raman_active": false, "kinetic_energy": "O 86%", "motion": "stretches Mn–O and Ni–O"}, {"frequency_cm-1": 564, "symmetry": "Bu (⊥ b)", "relative_intensity": 78, "raman_active": false, "kinetic_energy": "O 88%", "motion": "stretches Mn–O and Ni–O"}, {"frequency_cm-1": 570, "symmetry": "Bu (⊥ b)", "relative_intensity": 52, "raman_active": false, "kinetic_energy": "O 91%", "motion": "stretches Mn–O and Ni–O"}, {"frequency_cm-1": 580, "symmetry": "Au (∥ b)", "relative_intensity": 0, "raman_active": false, "kinetic_energy": "O 74%, Mn 26%", "motion": "stretches Mn–O"}, {"frequency_cm-1": 608, "symmetry": "Bg", "relative_intensity": null, "raman_active": true, "kinetic_energy": "O 99%", "motion": "stretches Ni–O and Mn–O"}, {"frequency_cm-1": 635, "symmetry": "Bg", "relative_intensity": null, "raman_active": true, "kinetic_energy": "O 100%", "motion": "stretches Mn–O and Ni–O"}, {"frequency_cm-1": 650, "symmetry": "Ag", "relative_intensity": null, "raman_active": true, "kinetic_energy": "O 100%", "motion": "stretches Mn–O and Ni–O"}]}, "ground_state": {"method": "r²SCAN+U", "program": "our DFT code", "energy_above_hull_meV_per_atom": 0, "magnetic_order_without_4f_moments": "ferromagnetic"}, "notes_on_the_results": {"notes": ["The field's k-mesh was a little too coarse. So HSE06's response is corrected by half of the change that PBEsol+U shows from that mesh to a converged one, since HSE06's electronic permittivity changed by about that share in our tests. Uncorrected, the mean electronic permittivity is 5.53. In our tests HSE06's electronic permittivity was 5% below the measured one in MnO, and 7 to 25% below PBEsol+U's in four oxides.", "The Born charges, as means over directions and each element's atoms, are 4.13 for Nd, 2.41 for Ni, 4.01 for Mn and −2.45 for O. A line's dipole needn't follow from the mean Born charges, since their principal values run from −3.54 to −1.69 for O."]}, "run_times": {"this_property": ["Our DFT code, r²SCAN+U finite-difference Γ-point phonons with their ground state (20 atoms, 72 k-points, spin-polarised): 16 min on 16 vCPUs (AMD EPYC).", "Our DFT code, r²SCAN+U single point with Berry-phase polarisation, 31 runs (20 atoms, 144 k-points, spin-polarised): 22 to 50 s each on 16 vCPUs (AMD EPYC), summing to 22 min.", "Our DFT code, HSE06 single point (20 atoms, 24 k-points, spin-polarised): 3.5 min on 16 vCPUs (AMD EPYC).", "Our DFT code, HSE06 DFPT permittivity and Born charges with their ground state (20 atoms, 24 k-points, spin-polarised): 24 min on 32 vCPUs (AMD EPYC).", "Our DFT code, PBEsol+U single point (20 atoms, 36 k-points, spin-polarised): 29 s on 4 vCPUs (AMD EPYC).", "Our DFT code, PBEsol+U single point (20 atoms, 200 k-points, spin-polarised): 36 s on 16 vCPUs (AMD EPYC).", "Our DFT code, PBEsol+U single point with band energies, 3 runs (20 atoms, 200 k-points, spin-polarised): from 30 s (bands at 20 k-points) to 42 s (bands at 97 k-points) on 16 vCPUs (AMD EPYC), summing to 1.9 min.", "Our DFT code, PBEsol+U DFPT permittivity and Born charges with their ground state, 2 runs (20 atoms, spin-polarised): 2.0 min (24 k-points) and 6.2 min (72 k-points, 384-point k-mesh for the field's response in a reduced basis) on 16 vCPUs (AMD EPYC).", "Together these used 27 vCPU-hours."]}}